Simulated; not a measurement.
{"material": "TiN(001) on Zr-ended SrZrO₃(010) (orthorhombic perovskite structure)", "family": "metal films on oxides and halides", "design": {"metal": "TiN(001)", "substrate": "SrZrO3(010):Zr"}, "interface": "TiN(001) on Zr-ended SrZrO₃(010) (orthorhombic perovskite structure)", "metal_structure": "rock salt", "model": "A clean film on a clean face, at 0 K. It is strained to a common cell with at least six of its atoms to a layer, and never to a smaller one or a multiple of that, even where the two lattices match, so it usually meets the face at many different sites. The work of adhesion is the work to part them, or twice the metal's surface energy if that is less. The contact angle follows from it by the Young–Dupré equation.", "method": "r²SCAN+rVV10 with PAW at 450 eV, in the DFT code. The learned potential PET-MAD searched for the face's reconstruction and the film's placing, and DFT relaxed the lowest that it found, with the ceramic's lower half held and the film's outer layers rigid. There is no dipole correction. The metal's surface energy is for the film's own strain, by r²SCAN+rVV10, with its own PAW datasets and a smooth cutoff centred on 510 eV. The crystal was strained in the plane as the film is, and its planes' spacing was relaxed. A slab of eight such planes, with one cell in the plane and so no room to reconstruct, was relaxed, and counted from that crystal. With no strain that method gives 1.77 J/m², against 1.78 at 450 eV in the DFT code. Each material's crystal, the ceramic's surface energy and an insulator's band edges were calculated once beforehand, and aren't among this design's timed runs. The crystals and edges are from the DFT code, and a surface energy whose method isn't given above is from the DFT code.", "check_against_measurements": {"summary": "The work of adhesion was compared with published wetting, mostly read at second hand (Harding 1970, Ogino 1973, Li 1992, Gladkikh 2015, and others). Nearly all is of liquid drops, whose works were divided by 0.78, the median ratio of the liquids' measured tensions to the calculated surface energies. On 46 pairs, changes were 0.73 J/m² off, against 0.84 for predicting none, but changes of substrate alone were no better than predicting none, and Fe, Co and Ni on silica came out about 1 J/m² too low. So the least change is supported only for a change of metal. A single contact angle, fitted to all pairs, does better, at 0.60. Pairs that reacted in the laboratory were left out, though some are allowed here, such as Ti on MgO. The angle was not scored, and the height and the barrier are unchecked. Three pairs that were found later, on Y₂O₃ and BaTiO₃, were missed by 0.4 to 0.6 J/m², and leave those figures nearly as they are. Only 16 of the listed crystals were compared, so the rest are unchecked, as are films of Sb, Bi and compounds.", "properties": {"work of adhesion": {"bar": "missed, with an error in a change of 0.73 J/m² where at most 0.45 was allowed, and 73% of signs right where 80% were needed", "least_change_taken_as_resolved": "0.8 J/m²"}}, "failed": {"a work of adhesion's change between two substrates": "an error in a change of 0.68 J/m², against a bar of 0.45 and 0.60 for predicting no change"}}, "warnings": ["This face's ending names its highest atoms, or an ionic crystal's highest cation, which needn't make up its whole outer plane.", "The film is perfectly ordered, and none of its elements is let gather at a face. Its contact angle is only formal."], "caution": "Some of these results are doubtful; see the notes after them.", "work_of_adhesion_J_per_m2": 2.43, "work_to_part_J_per_m2": 2.43, "work_to_part_before_sides_relax_J_per_m2": 2.84, "work_to_part_by_PET_MAD_J_per_m2": 1.67, "given_back_as_sides_relax_J_per_m2": {"film": 0.28, "ceramic": 0.13}, "contact_angle_degrees": 59, "metal_surface_energy_J_per_m2": 1.61, "ceramic_surface_energy_mean_of_both_faces_J_per_m2": 1.45, "first_layer_above_highest_ceramic_atom_angstrom": 2.11, "first_layer_to_nearest_ceramic_atom": {"N–Sr": {"least_angstrom": 4.28, "mean_angstrom": 4.66, "film_atoms": 4, "film_atoms_near_the_least": 2, "near_means_within_angstrom": 0.35}, "N–O": {"least_angstrom": 2.9, "mean_angstrom": 2.94, "film_atoms": 4, "film_atoms_near_the_least": 4, "near_means_within_angstrom": 0.35}, "N–Zr": {"least_angstrom": 2.23, "mean_angstrom": 2.97, "film_atoms": 4, "film_atoms_near_the_least": 2, "near_means_within_angstrom": 0.35}, "Ti–Sr": {"least_angstrom": 4.65, "mean_angstrom": 4.66, "film_atoms": 4, "film_atoms_near_the_least": 4, "near_means_within_angstrom": 0.35}, "Ti–O": {"least_angstrom": 2.09, "mean_angstrom": 2.24, "film_atoms": 4, "film_atoms_near_the_least": 4, "near_means_within_angstrom": 0.35}, "Ti–Zr": {"least_angstrom": 3.05, "mean_angstrom": 3.07, "film_atoms": 4, "film_atoms_near_the_least": 4, "near_means_within_angstrom": 0.35}}, "in_the_top_angstrom_of_a_cell_of_the_bare_face": "4 O and 2 Zr", "area_angstrom2": 33.6, "film_principal_strains": [-0.0253, -0.0333], "angle_as_laid_between_film_shortest_in_plane_bond_and_face_shortest_repeat_degrees": 44.8, "k_mesh": [5, 4, 1], "electron_barrier_with_HSE06_edges_eV": 1.08, "ceramic_HSE06_gap_on_its_mesh_eV": 5.34, "barrier_range_over_the_middle_atoms_eV": 0.73, "barrier_definition": "The bulk's HSE06 conduction edge, lined up on the electrostatic potential at the slab's middle atoms, less the slab's r²SCAN+rVV10 Fermi level. The range is the span of those atoms' line-ups. That span is between single sites of a thin, relaxed slab, and isn't the mean's error. In 173 test designs the innermost atoms alone moved the mean by at most about 0.25 eV.", "bulk_HSE06_and_r2SCAN_edges_seconds_on_16_CPUs": 61, "crystals": ["SrZrO₃ is indexed in Pnma, with a = 5.824 Å, b = 8.187 Å, c = 5.776 Å, as DFT relaxed it. It started from the Crystallography Open Database's entry 1528398, which PET-MAD relaxed first."], "structure_relaxed_by_PET_MAD": {"cell_angstrom": [[5.776, 0.0, 0.0], [0.0, 5.824, 0.0], [0.0, 0.0, 25.877]], "elements": ["Sr", "Sr", "O", "O", "O", "O", "Zr", "Zr", "O", "O", "Sr", "Sr", "O", "O", "O", "O", "Zr", "Zr", "O", "O", "Ti", "Ti", "Ti", "Ti", "N", "N", "N", "N", "Ti", "Ti", "Ti", "Ti", "N", "N", "N", "N", "Ti", "Ti", "Ti", "Ti", "N", "N", "N", "N", "Ti", "Ti", "Ti", "Ti", "N", "N", "N", "N"], "positions_angstrom": [[2.988, 0.253, 5.641], [5.677, 3.165, 5.641], [3.299, 2.742, 5.5], [5.365, 5.655, 5.5], [1.693, 4.632, 7.201], [1.195, 1.72, 7.201], [2.882, 2.943, 7.485], [0.006, 0.031, 7.485], [4.122, 1.245, 7.846], [4.542, 4.157, 7.846], [2.919, 5.707, 9.663], [5.747, 2.792, 9.665], [2.481, 2.981, 9.592], [0.406, 0.073, 9.591], [4.359, 4.314, 11.422], [4.306, 1.402, 11.43], [0.013, 5.788, 11.589], [2.876, 2.877, 11.59], [1.419, 1.456, 11.864], [1.47, 4.368, 11.865], [1.442, 1.439, 13.974], [1.448, 4.351, 13.975], [4.332, 1.434, 14.072], [4.335, 4.345, 14.074], [2.897, -0.019, 13.996], [2.905, 2.891, 13.875], [-0.012, -0.021, 13.875], [-0.005, 2.893, 13.995], [2.883, 2.891, 16.066], [2.882, -0.021, 16.121], [0.006, 2.891, 16.12], [0.004, -0.021, 16.066], [1.445, 1.434, 16.113], [1.445, 4.346, 16.114], [4.333, 1.434, 16.124], [4.333, 4.346, 16.125], [1.446, 1.436, 18.265], [1.446, 4.348, 18.265], [4.334, 1.436, 18.265], [4.334, 4.348, 18.265], [2.89, -0.02, 18.265], [2.89, 2.892, 18.265], [0.002, -0.02, 18.265], [0.002, 2.892, 18.265], [2.89, 2.892, 20.378], [2.89, -0.02, 20.378], [0.002, 2.892, 20.378], [0.002, -0.02, 20.378], [1.446, 1.436, 20.378], [1.446, 4.348, 20.378], [4.334, 1.436, 20.378], [4.334, 4.348, 20.378]]}, "structure_relaxed_by_DFT": {"cell_angstrom": [[5.776, 0.0, 0.0], [0.0, 5.824, 0.0], [0.0, 0.0, 25.877]], "elements": ["Sr", "Sr", "O", "O", "O", "O", "Zr", "Zr", "O", "O", "Sr", "Sr", "O", "O", "O", "O", "Zr", "Zr", "O", "O", "Ti", "Ti", "Ti", "Ti", "N", "N", "N", "N", "Ti", "Ti", "Ti", "Ti", "N", "N", "N", "N", "Ti", "Ti", "Ti", "Ti", "N", "N", "N", "N", "Ti", "Ti", "Ti", "Ti", "N", "N", "N", "N"], "positions_angstrom": [[2.988, 0.253, 5.641], [5.677, 3.165, 5.641], [3.299, 2.742, 5.5], [5.365, 5.655, 5.5], [1.693, 4.632, 7.201], [1.195, 1.72, 7.201], [2.882, 2.943, 7.485], [0.006, 0.031, 7.485], [4.122, 1.245, 7.846], [4.542, 4.157, 7.846], [2.901, 5.722, 9.664], [5.765, 2.816, 9.664], [2.513, 2.972, 9.567], [0.377, 0.042, 9.566], [4.341, 4.333, 11.53], [4.322, 1.42, 11.475], [0.016, 5.795, 11.594], [2.873, 2.879, 11.594], [1.435, 1.441, 11.771], [1.453, 4.352, 11.77], [1.444, 1.433, 13.866], [1.445, 4.345, 13.863], [4.332, 1.43, 13.899], [4.334, 4.342, 13.883], [2.893, -0.024, 13.942], [2.892, 2.886, 13.823], [-0.002, -0.024, 13.823], [-0.004, 2.887, 13.943], [2.888, 2.889, 15.92], [2.886, -0.025, 16.047], [0.003, 2.889, 16.048], [0.001, -0.025, 15.92], [1.444, 1.432, 16.018], [1.445, 4.344, 16.017], [4.332, 1.432, 16.013], [4.333, 4.344, 16.008], [1.445, 1.432, 18.174], [1.445, 4.344, 18.174], [4.333, 1.432, 18.174], [4.333, 4.344, 18.174], [2.889, -0.024, 18.174], [2.889, 2.888, 18.174], [0.001, -0.024, 18.174], [0.001, 2.888, 18.174], [2.889, 2.888, 20.286], [2.889, -0.024, 20.286], [0.001, 2.888, 20.286], [0.001, -0.024, 20.286], [1.445, 1.432, 20.286], [1.445, 4.344, 20.286], [4.333, 1.432, 20.286], [4.333, 4.344, 20.286]]}, "notes_on_the_results": {"warnings": ["To fit the cell, the film's area is reduced by over 5%. The metal's surface energy is that strained film's. The comparison with measurements used unstrained ones, so it doesn't test this one.", "The work to part, the contact angle and any cap on the work of adhesion are the strained film's too. A thick film or a drop would shed the strain, and its values would need a less strained cell."]}, "run_times": ["search of a film's placings with PET-MAD (52 atoms): 60 s on 16 vCPUs (AMD EPYC).", "r²SCAN+rVV10 relaxation of a slab, 5 runs (20 to 52 atoms): 30 to 180 s each on 16 vCPUs (AMD EPYC, Intel Xeon).", "r²SCAN+rVV10 levels of a slab (52 atoms): 18 s on 16 vCPUs (AMD EPYC).", "r²SCAN+rVV10 relaxation of a metal's crystal and slab, 2 runs (16 atoms): 46 to 81 s each on 16 vCPUs (AMD EPYC, Intel Xeon)."]}